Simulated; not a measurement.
{"formula": "CaLaPS", "space_group": "R3m", "property": "phonon spectrum", "method": {"name": "harmonic phonons by finite displacements in r²SCAN+rVV10", "program": "The DFT code for the forces and phonopy 4.13 for the interpolation, with our own scripts for the force constants and sums", "known_error": "In our tests of r²SCAN on insulators without moments, the highest optical frequency at Γ, without any longitudinal shift, was typically 1.3% from the measured one (91 crystals) and the entropy at 298 K 1.2% (62), with nine in ten within about 6 and 4%, but one soft polar mode was 30% too low."}, "notes": ["The force constants are from frozen waves at 8 distinct wavevectors, on a superlattice that is at least 16 Å across.", "The LO–TO splitting is from Born charges and ε∞ found by perturbation theory with r²SCAN.", "The optical frequencies at Γ are without the shift of the longitudinal modes.", "The sums over the modes are given whether or not the crystal survives to each temperature, and leave out anharmonicity and thermal expansion.", "An instability between the calculated wavevectors could be missed, as could a weak one to a uniform strain.", "The Debye temperature is that of a Debye spectrum with the same mean frequency, and can lie far from the usual one, which rests on the sound waves.", "The dispersion's lines are in the reciprocal axes of the conventional cell, and run from Γ up to the wave that doubles the primitive cell. A point with * is interpolated, which is least sure for the lowest branches, and can make a real mode imaginary. At ζ = 0 the longitudinal modes have their shift for that direction.", "Wavevectors q are in the reciprocal axes of the conventional cell.", "The remaining notes are on the crystal's structure and ground state.", "The gap in r²SCAN+rVV10 is typically 20 to 30% too narrow, by our tests."], "structure": {"cell": {"a": 4.196, "c": 20.209}, "sites": [["Ca", "3a", 0, 0, 0], ["La", "3a", 0, 0, 0.4949], ["P", "3a", 0, 0, 0.7492], ["S", "3a", 0, 0, 0.2504]], "relaxed_in": "r²SCAN+rVV10", "starting_structure": "a calculated one from the Alexandria database"}, "values": {"has_imaginary_modes": false, "highest_frequency_cm-1": 324, "optical_frequencies_at_gamma_cm-1": [125, 125, 185, 185, 193, 229, 229, 229, 280], "highest_longitudinal_frequency_at_gamma_cm-1": 324, "frequencies_at_zone_boundary_cm-1": {"q = (0, 0, 3/2)": [60, 60, 98, 116, 116, 170, 179, 179, 234, 234, 283, 323], "q = (0, 1/2, 1)": [85, 92, 123, 140, 175, 187, 195, 206, 219, 231, 244, 288], "q = (1/2, 0, 1/2)": [93, 98, 143, 146, 176, 181, 193, 200, 226, 233, 241, 286]}, "dispersion_cm-1": {"(ζ, 0, 0)": {"ζ = 0": [0, 0, 0, 125, 131, 185, 193, 201, 229, 229, 280, 324], "ζ = 3/8*": [87, 92, 133, 141, 176, 182, 183, 202, 223, 234, 248, 298], "ζ = 3/4": [67, 70, 103, 130, 158, 186, 188, 206, 215, 231, 276, 287], "ζ = 9/8*": [60, 62, 87, 121, 132, 180, 180, 194, 226, 233, 281, 313], "ζ = 3/2": [85, 92, 123, 140, 175, 187, 195, 206, 219, 231, 244, 288]}, "(ζ, ζ, 0)": {"ζ = 0": [0, 0, 0, 125, 131, 185, 193, 201, 229, 229, 280, 324], "ζ = 1/6*": [73, 82, 116, 141, 157, 186, 189, 204, 216, 235, 260, 305], "ζ = 1/4": [94, 104, 126, 159, 176, 186, 194, 204, 215, 239, 248, 285], "ζ = 1/3*": [94, 119, 125, 174, 182, 185, 196, 202, 207, 237, 254, 278], "ζ = 1/2": [85, 92, 123, 140, 175, 187, 195, 206, 219, 231, 244, 288]}, "(0, 0, ζ)": {"ζ = 0": [0, 0, 0, 125, 125, 185, 185, 219, 229, 229, 266, 323], "ζ = 3/8*": [21, 21, 33, 124, 124, 184, 184, 211, 230, 230, 270, 323], "ζ = 3/4*": [40, 40, 63, 121, 121, 182, 182, 195, 232, 232, 277, 323], "ζ = 9/8*": [55, 55, 87, 118, 118, 178, 180, 180, 233, 233, 281, 323], "ζ = 3/2": [60, 60, 98, 116, 116, 170, 179, 179, 234, 234, 283, 323]}}, "density_of_states": {"bin_width_cm-1": 20, "percent_of_modes": [0, 0, 1, 4, 10, 4, 9, 5, 8, 19, 12, 10, 5, 3, 6, 2, 0]}, "mean_frequency_cm-1": 181, "mean_frequency_by_element_cm-1": {"Ca": 175, "La": 115, "P": 239, "S": 196}, "debye_temperature_of_the_mean_frequency_K": 347, "widest_gap_cm-1": 0, "zero_point_energy_meV_per_atom": 33.6, "vibrational_free_energy_meV_per_atom": {"50 K": 33, "100 K": 30, "200 K": 14, "298 K": -14, "600 K": -140, "1000 K": -367}, "vibrational_entropy_J_per_K_mol_atoms": {"50 K": 2.4, "100 K": 9.4, "200 K": 22.2, "298 K": 31.2, "600 K": 48.0, "1000 K": 60.6}, "isochoric_heat_capacity_J_per_K_mol_atoms": {"50 K": 5.7, "100 K": 14.7, "200 K": 21.4, "298 K": 23.3, "600 K": 24.5, "1000 K": 24.8}, "isochoric_specific_heat_at_298_K_J_per_g_K": 0.384, "mean_on_site_force_constant_N_per_m": {"Ca": 76, "La": 128, "P": 109, "S": 75}, "rms_displacement_along_one_axis_at_298_K_Å": {"Ca": 0.092, "La": 0.079, "P": 0.084, "S": 0.09}, "rms_displacement_along_one_axis_at_0_K_Å": {"Ca": 0.051, "La": 0.035, "P": 0.05, "S": 0.054}, "rms_displacement_by_axis_at_298_K_Å": {"Ca": {"c": 0.087, "perpendicular to c": 0.094}, "La": {"c": 0.085, "perpendicular to c": 0.077}, "P": {"c": 0.087, "perpendicular to c": 0.082}, "S": {"c": 0.089, "perpendicular to c": 0.091}}}, "ground_state": {"method": "r²SCAN+rVV10", "program": "dft", "energy_above_hull_meV_per_atom": 77, "magnetic_order": "none"}, "notes_on_the_results": {"notes": ["The zone's boundary is listed only where a wave doubles the cell. The softest mode there has 85% of its kinetic energy on La, and moves the atoms mostly perpendicular to c. La moves furthest.", "The spectrum has no gap wider than 6 cm⁻¹."]}, "run_times": {"this_property": ["r²SCAN+rVV10 single point, 9 runs (4 atoms, 256 k-points): 10 to 14 s each on 4 vCPUs (AMD EPYC), summing to 1.9 min.", "r²SCAN+rVV10 single point, 48 runs: from 5 s to 23 s (both of those: 8 atoms, 128 k-points) on 16 vCPUs (AMD EPYC), summing to 10 min.", "r²SCAN DFPT permittivity and Born charges with their ground state (4 atoms, 256 k-points, further k-points of its own for the field's response): 36 s on 4 vCPUs (AMD EPYC).", "phonopy, phonon spectrum and thermal properties from given force constants (4 atoms): 2 s on 4 vCPUs (Intel Xeon).", "phonopy, phonon density of states from given force constants (4 atoms): 1 s on 4 vCPUs (Intel Xeon).", "phonopy, phonon dispersion from given force constants (4 atoms): 1 s on 4 vCPUs (Intel Xeon).", "Together these used 2.8 vCPU-hours."]}}